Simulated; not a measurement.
{"material": "amorphous Hf₆₀La₃₀Si₁₀ oxide", "nominal_atomic_percent": {"Hf": 21.05, "La": 10.53, "O": 64.91, "Si": 3.51}, "how_its_cells_were_made": "The learned potential PET-MAD-S 1.6 cooled 6 melts of about 99 atoms (starting temperature 4100 to 4500 K) at 91 to 99 K/ps, with its pressure corrected to DFT's, to 45% of their starting temperature, and then to 300 K in a few ps. VASP, in r²SCAN+rVV10 without spin, then relaxed each glass's atoms and volume at 0 K. Springs kept the hot anions from pairing. So fast a quench leaves more disorder than a real glass has, and the composition may really crystallise or unmix.", "cell": "Number 5 of 6. One cell's values scatter about the glass's.", "atoms_in_the_cell": {"Hf": 21, "La": 10, "O": 65, "Si": 4}, "structure": {"method": "A learned potential's quench, last relaxed in r²SCAN+rVV10 by our DFT code.", "cubic_cell_side_angstrom": 11.008, "positions_angstrom": {"Hf": [[3.86, 2.26, 0.6], [4.9, 3.86, 8.31], [3.6, 1.83, 5.52], [7.82, 8.32, 9.53], [8.56, 5.84, 0.2], [2.45, 8.01, 2.32], [2.09, 10.62, 0.35], [6.82, 3.88, 2.06], [0.97, 10.21, 4.02], [9.85, 10.96, 9.05], [2.01, 10.11, 7.87], [10.11, 9.19, 0.92], [3.45, 4.78, 2.66], [4.59, 10.64, 2.82], [5.87, 8.87, 6.17], [9.76, 9.22, 6.29], [7.89, 2.92, 9.96], [7.93, 9.79, 3.59], [7.08, 0.04, 0.42], [1.4, 2.29, 3.0], [9.28, 1.57, 2.56]], "La": [[10.02, 6.86, 3.78], [0.12, 1.75, 6.31], [0.56, 3.09, 10.39], [10.91, 6.68, 8.63], [2.19, 7.45, 5.95], [7.38, 5.75, 7.11], [6.2, 7.39, 2.25], [7.19, 1.52, 6.14], [4.53, 7.79, 9.37], [4.94, 0.42, 8.77]], "O": [[2.4, 1.41, 10.49], [3.08, 10.0, 9.6], [0.33, 3.59, 8.03], [10.49, 7.36, 6.23], [10.0, 9.52, 4.23], [7.11, 1.04, 9.64], [1.58, 8.17, 8.2], [2.3, 3.46, 1.42], [5.82, 9.42, 4.16], [4.05, 8.63, 7.07], [3.49, 9.36, 1.18], [10.89, 3.62, 4.15], [0.81, 9.87, 6.09], [9.49, 8.93, 8.32], [9.44, 4.26, 10.32], [3.05, 9.52, 3.71], [7.95, 8.78, 5.45], [6.64, 7.97, 7.87], [6.45, 9.84, 1.96], [10.88, 2.23, 1.55], [3.2, 0.33, 6.9], [0.65, 0.48, 8.31], [10.23, 5.74, 1.53], [2.9, 3.92, 8.72], [1.96, 0.98, 4.62], [3.51, 5.93, 4.56], [7.66, 2.05, 1.16], [9.59, 7.63, 10.74], [4.92, 2.64, 9.92], [8.73, 8.25, 2.36], [5.21, 5.77, 8.69], [3.01, 3.24, 3.9], [10.81, 0.95, 3.75], [5.57, 4.88, 3.57], [8.92, 10.77, 1.79], [5.0, 2.19, 7.03], [8.65, 9.97, 10.53], [9.1, 2.9, 5.95], [2.75, 0.89, 2.02], [7.09, 3.58, 8.24], [6.9, 7.22, 11.01], [5.25, 4.58, 6.23], [4.92, 1.08, 4.16], [7.73, 5.64, 2.14], [4.03, 6.75, 1.94], [8.46, 6.35, 8.99], [0.23, 10.23, 10.52], [1.12, 7.97, 3.89], [1.69, 5.87, 2.28], [6.24, 10.64, 6.95], [0.88, 7.76, 0.93], [5.92, 6.89, 5.27], [8.84, 5.31, 5.04], [8.35, 3.27, 3.43], [8.02, 0.68, 4.08], [6.12, 9.59, 10.03], [5.13, 0.73, 0.99], [1.64, 5.63, 7.14], [9.6, 1.76, 9.76], [0.84, 9.94, 1.98], [9.3, 0.22, 7.04], [1.04, 5.51, 10.56], [4.86, 3.75, 1.55], [7.02, 4.36, 0.12], [2.2, 3.07, 6.37]], "Si": [[0.7, 6.11, 0.99], [9.35, 3.83, 4.65], [5.04, 5.56, 4.98], [1.8, 4.09, 7.55]]}}, "density": {"method": "The volume that VASP's r²SCAN+rVV10 gave after the learned potential's quench.", "known_error": "It was 4% from the measured density (root mean square) in 45 oxide glasses and dense films.", "g_per_cm3": 7.83}, "thermal_conductivity": {"method": "Calculated by the harmonic theory of Allen and Feldman, in r²SCAN+rVV10 without spin, by our plane-wave PAW DFT code. That relaxed the cell's atoms again at its volume, to 0.003 eV/Å, and found its force constants by perturbation theory, at 500 eV and Γ. They were interpolated to 4×4×4 wavevectors, with the long-ranged forces of the Born charges. A mode's diffusivity sums its couplings to the others by the heat flux, and we gave that sum's delta function a Gaussian's standard deviation of 1.1 meV, which is four spacings of the lower half of the modes. The modes have Bose–Einstein statistics, and the structure is frozen at every temperature. Anharmonicity, the long free paths of sound waves, any electrons' heat and a film's interfaces are left out.", "known_error": "It usually reads low, and it failed its check on films. For about 55 bulk oxide glasses at room temperature, it gave a median 0.8 of the measured value, and 0.65 to 1.1 for eight in ten. About a quarter of those were measured as diffusivities, which we multiplied by our own heat capacities. For 19 oxide and nitride films the median was 0.8 too, but that range was 0.5 to 1.6, and it predicted the changes between one laboratory's films no better than assuming none. In–Zn and In–Ga–Zn oxides read 0.45 to 0.75, and no oxide of Hf or Zr could be checked. Other temperatures are nearly unchecked, and the cold values can be much lower still, as Si₃N₄'s was at 100 K.", "at_300_k_w_per_m_k": 0.757, "along_x_y_and_z_at_300_k_w_per_m_k": [0.732, 0.805, 0.735], "by_temperature_w_per_m_k": {"100 K": 0.393, "150 K": 0.531, "200 K": 0.633, "250 K": 0.706, "300 K": 0.757, "400 K": 0.821, "500 K": 0.856, "600 K": 0.877}}, "dielectric_response": {"method": "Perturbation theory in r²SCAN+rVV10 by our DFT code, on a shifted 2×2×2 mesh, with the ions' part from the harmonic modes at Γ. One soft mode can dominate that part in a cell.", "known_error": "These weren't themselves checked against measurements. In 356 oxide cells both constants were a median 2% above those of a method in VASP, whose static constant erred by about 25% against measured oxides. That one was 1.6 to 1.8 times too high for five of nine films with much La or Zr, and only 0.4 to 0.6 of the four highest measured constants, those of Nb₂O₅, SrTa₂O₆, LaLuO₃ and a bismuth borate.", "electronic_dielectric_constant": 4.09, "static_dielectric_constant": 19.2, "mean_born_charges_e": {"Hf": 4.85, "La": 4.22, "O": -2.42, "Si": 3.35}}, "run_times": ["r²SCAN+rVV10 relaxation, perturbation theory with a field and Allen–Feldman sums in our DFT code (100 atoms): 764 s on 16 vCPUs (AMD EPYC)."]}